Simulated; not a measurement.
{"title": "Selective deposition: binding and first reactions of SiH₃Me [methylsilane] on amorphous Si₃N₄ with 4.3 NH₂ and 4.3 NH per nm²", "notation": "A star marks what is bound to the surface. Me is methyl.", "series": [{"series": "Selective deposition: SiH₃Me [methylsilane] on each surface", "what_changes": "the surface"}, {"series": "Selective deposition: each precursor on amorphous Si₃N₄ with 4.3 NH₂ and 4.3 NH per nm²", "what_changes": "the precursor"}], "method": {"slab": "The slab was cut from a glass that learned NEP potentials quenched from the melt, and that r²SCAN+rVV10 relaxed to zero stress. Its lower part is held, and the cut bonds there are capped with H. The learned PET-MAD-S 1.6 annealed both the glass and the slab's top, and r²SCAN+rVV10 then chose among several forms. For this record DFT relaxed all but the 39 held atoms of the slab's 105 (Si₃₁N₄₆H₂₈), in a periodic cell of 10.73 by 10.87 Å at 87° (1.16 nm²) that is 27.5 Å high.", "dft": "Plane-wave PAW DFT, with a cutoff of 510 eV (around which the plane waves fade out), the Γ point alone, Gaussian smearing of 0.01 eV and a dipole correction. Each gas is one molecule in a box, at the same cutoff. Structures were converged on r²SCAN+rVV10's own forces, to 0.03 eV/Å unless a doubt says otherwise, by our optimiser, in which a learned potential only chooses the next point. Each energy is then a single point with a search for lower electronic states, magnetic ones included. The values in HSE06-D3(BJ), optB88-vdW, rev-vdW-DF2 and ωB97M-V are such single points on r²SCAN+rVV10's structures, and not those methods' own minima or saddles.", "search_for_poses": "Poses of the whole molecule were proposed by the learned potential PET-MAD-S 1.6.0 and another learned potential, from 240 starts and by brief heating. DFT relaxed 6 of the lowest. The bound state is the lowest that stayed whole, of those and of the reactions' own starts, and a lower one may exist.", "search_for_reactions": "The sorts of reaction were chosen by rule, from the molecule's groups and the face's sites. Each was searched with the potential PET-MAD (PET-MAD-S 1.6, learned from r²SCAN without spin), with D3(BJ) added, from many docked starts at a few sites of each kind and from the lowest poses, by climbing from half-made bonds and by driving them. A second search with a learned potential proposed further paths. DFT followed the likeliest paths of the likeliest sorts, going by their tops and by how firmly their products are held. A product is its own path's, and a lower one may lie at another site. A saddle has a negative curvature in DFT, and was followed down on both sides. No barrier was searched for between the gas, the bound state and a path's own start. A lower path, or another reaction altogether, may exist.", "warnings": "The optimiser's points go through the program's interface for dynamics, which can warn of a trajectory's energy whenever the search jumps to an unrelated structure. A real change of electronic state at a given structure shows against its single point, and is then listed as a doubt.", "states": "All of these are r²SCAN+rVV10's, unless a key names another method. An atom's number is its place in the cell, and a bonded neighbour is any atom within about 1.3 times the sum of the covalent radii, which at a saddle can be a mere contact. Energies count from the surface before the step, with any arriving gas far away. An imaginary wavenumber is from DFT's curvature along a direction that the optimiser's model gave, so its size is a lower limit. A slab's gap and edges are those of the whole thin slab at its k-points, surface states and underside included, so they aren't the material's own. Where a molecule has no bound empty level, its LUMO is a state of its box. The dipole is the whole cell's, and is positive where its positive end is on top. Lists of vibrations hold the other atoms still, and so can give a smaller imaginary one. Positions are those of the molecule and the atoms that hold it, with the vacuum along +z."}, "known_errors": ["This method's transition states missed our check against measurements: r²SCAN+rVV10 put 18 of 19, mostly of small molecules on silicon and metals, lower against the gas than experiments do, and was off by 0.38 eV on average (76% of their mean size, or 3.7 decades in a rate at 250 °C), and rev-vdW-DF2 by 0.30 eV (59%). A second check judged r²SCAN+rVV10's mean errors by pass marks that we fixed beforehand. Its measurements are mostly of small molecules, and its desorptions mostly of weakly bound ones, near 200 K. The 55 free-energy barriers to desorption from metals were 22% off, mostly too high, which passes, but is no better than guessing one value for all (rev-vdW-DF2 was 30% off, mostly too low, and misses). Without Au and Ag r²SCAN+rVV10's error is 32%, which would miss. The 31 on bare oxides and graphite were 18% off, which passes (rev-vdW-DF2 was 29% off, and misses). The 20 prefactors of desorption were 1.5 decades off, mostly too high, which only just passes, but is no better than guessing one value for all. The 16 free-energy barriers to a first reaction on metals were 26% off, mostly too low, which misses (rev-vdW-DF2 was 26% off, mostly too low, and misses). The 14 free-energy barriers to a layer's decomposition on metals were 51% off, mostly too high, which misses, and is no better than guessing one value for all (rev-vdW-DF2 was 50% off, and misses). The worst was four times too high, in a perfect layer that left its fragments no free site, and 3 more layers gave no value. The 10 chances that a precursor reacts at a collision were 4.2 decades off, too high in 8, which misses, and is no better than guessing one value for all (rev-vdW-DF2 was 4.0 decades off, too high in 8, and misses). About half of those references are our estimates from the dose that saturates a face, whereas the calculation is for its best site. The 12 chances that H₂ or CH₄ reacts at a collision with a metal were 1.6 decades off, too high in 12, which passes (rev-vdW-DF2 was 1.0 decades off, too high in 10, and passes). The 43 full layers' densities were 27% off, which misses. On metals the outcome was right for 42 of 43 molecules that react on heating, and 18 of 27 that leave whole, which misses. Another 5 of its slowest cases hadn't ended. No rate was checked for a precursor of Mo, Ru or Hf, on a native oxide, or for any precursor on a layer.", "In r²SCAN+rVV10, 39 bound states moved by 0.02 eV on average (1% of the binding), and by 0.2 eV at most. The tops of 34 fastest reactions moved by 0.11 eV (11% of the barrier): four were lower by 0.1 to 0.5 eV, and three were higher, the worst by 0.8 and 1.2 eV. Once a slower reaction's top fell by 0.5 eV, which made it the fastest. Both searches share their potentials and their rules for sites, so they can miss the same path.", "Outside the rates, energies are electronic ones, extrapolated to no smearing, with no zero-point, thermal or entropy terms and no spin–orbit coupling. They hold for this slab and coverage, and the slab's size wasn't varied for this case.", "The face is one ideal slab, without steps, defects or impurities other than any that its description names, and it carries one such molecule in each cell.", "These are calculated steps on ideal slabs, and no forecast of whether or where a film grows, even where the methods agree. A rule that we built on such steps called 22 of 50 published cases of selective deposition rightly (44%), where always saying “no selectivity” gets 25.", "The Si₃N₄ slab isn't in its lowest form. The values here count from the slab as it was prepared, unless they say otherwise."], "doubts": ["This is one patch of 1.2 nm² of one glass, whose sites differ from each other and from other patches'. Its top has tetrahedra that share an edge, which may be unusually reactive."], "binding": {"value": {"quantity": "adsorption energy, which is negative where it binds. With its sign turned it's the barrier to desorption, if none lies in the way of adsorption", "eV": {"r²SCAN+rVV10": -0.4, "HSE06-D3(BJ)": -0.52, "optB88-vdW": -0.48, "rev-vdW-DF2": -0.36, "ωB97M-V": -0.47}, "agreement": "The slab's 5 methods with dispersion agree on the sign, and span 0.16 eV, or 40% of r²SCAN+rVV10's value."}, "relaxed_poses_above_the_lowest_in_r²SCAN+rVV10_eV": "0.00, 0.00, 0.00, 0.00, 0.02, 0.03. These are the relaxations' own energies, before any search for a lower magnetic state.", "held_by": "no bond or hydrogen bond, going by distances", "shortest_distances_Å": {"its Si to the face's N": 3.05}, "states": {"the surface alone": {"bonded_neighbours_Å": {"N97": "H98 1.01, H99 1.01, Si63 1.72", "H101": "N100 1.01"}, "bader_charges_e": {"N97": -1.57, "H101": 0.38}, "gap_eV": {"r²SCAN+rVV10": 3.77, "HSE06-D3(BJ)": 4.4}, "band_edges_from_the_vacuum_eV": {"r²SCAN+rVV10": {"highest_filled": -4.53, "lowest_empty": -0.76}, "HSE06-D3(BJ)": {"highest_filled": -5.15, "lowest_empty": -0.75}}, "dipole_e_Å": 0.48}, "the free molecule": {"bonded_neighbours_Å": {"Si106": "H107 1.48, H109 1.48, H108 1.48, C110 1.87"}, "bader_charges_e": {"Si106": 2.81}, "homo_lumo_gap_eV": {"r²SCAN+rVV10": 8.06, "HSE06-D3(BJ)": 8.33}}, "the bound molecule": {"bonded_neighbours_Å": {"N97": "H98 1.01, H99 1.01, Si63 1.73", "H101": "N100 1.01", "Si106": "H108 1.48, H109 1.48, H107 1.50, C110 1.88"}, "bader_charges_e": {"N97": -1.55, "H101": 0.39, "Si106": 2.81, "sum over the atoms from the gas": -0.02}, "gap_eV": {"r²SCAN+rVV10": 3.85, "HSE06-D3(BJ)": 4.51}, "dipole_e_Å": 0.39}}, "vibrations": {"method": "r²SCAN+rVV10, harmonic, with imaginary wavenumbers written as negative", "moving_atoms": "CH6Si", "zero_point_energy_less_the_reactants_eV": 0.04, "wavenumbers_per_cm": [3110, 3100, 3018, 2227, 2217, 2138, 1470, 1460, 1260, 985, 957, 915, 873, 855, 699, 590, 555, 283, 242, 132, 109, 73, 60, 41]}, "positions_Å": "Si63 1.46 4.26 12.38; N97 1.54 4.99 13.95; H98 1.16 5.93 14.01; H99 1.19 4.42 14.71; N100 7.05 7.66 14.04; H101 6.40 6.92 14.28; Si106 4.09 5.66 15.50; H107 5.26 6.12 16.31; H108 3.00 6.63 15.79; H109 4.50 5.76 14.08; C110 3.69 3.90 16.02; H111 2.91 3.89 16.79; H112 3.33 3.33 15.16; H113 4.57 3.41 16.44"}, "reactions": [{"sort": "exchange of its H with the face's N–H", "equation": "N–H* + SiH₃Me → N–SiH₂Me* + H₂", "reacting_bonds": {"where_the_path's_search_began": "at an NH₂ bonded to one Si, whose proton is passed on by an NH₂ bonded to one Si", "bonds_to_form": ["H104–H108", "Si106–N97", "H99–N103"], "bonds_to_break": ["N103–H104", "Si106–H108", "N97–H99"]}, "outcome": "Two saddles were found on the path.", "values": [{"quantity": "barrier, from the bound molecule to the highest saddle", "eV": {"r²SCAN+rVV10": 1.42, "HSE06-D3(BJ)": 1.42, "optB88-vdW": 1.5, "rev-vdW-DF2": 1.4, "ωB97M-V": 1.66}, "agreement": "The slab's 5 methods with dispersion span 0.26 eV, or 18% of r²SCAN+rVV10's value."}, {"quantity": "energy of the highest saddle, from the reactants apart", "eV": {"r²SCAN+rVV10": 1.02, "HSE06-D3(BJ)": 0.9, "optB88-vdW": 1.01, "rev-vdW-DF2": 1.04, "ωB97M-V": 1.19}, "agreement": "The slab's 5 methods with dispersion agree on the sign, and span 0.29 eV, or 28% of r²SCAN+rVV10's value."}, {"quantity": "reaction energy with all the products on the surface, from the reactants apart", "eV": {"r²SCAN+rVV10": -0.81, "HSE06-D3(BJ)": -0.9, "optB88-vdW": -0.94, "rev-vdW-DF2": -0.79, "ωB97M-V": -0.87}, "agreement": "The slab's 5 methods with dispersion agree on the sign, and span 0.15 eV, or 19% of r²SCAN+rVV10's value."}, {"quantity": "reaction energy with the by-product in the gas, from the reactants apart", "eV": {"r²SCAN+rVV10": -0.73, "HSE06-D3(BJ)": -0.8, "optB88-vdW": -0.82, "rev-vdW-DF2": -0.7, "ωB97M-V": -0.77}, "agreement": "The slab's 5 methods with dispersion agree on the sign, and span 0.12 eV, or 16% of r²SCAN+rVV10's value."}, {"quantity": "desorption energy of the by-product, which includes the surface's relaxation afterwards, with no barrier searched for", "eV": {"r²SCAN+rVV10": 0.08, "HSE06-D3(BJ)": 0.11, "optB88-vdW": 0.11, "rev-vdW-DF2": 0.09, "ωB97M-V": 0.1}, "agreement": "The slab's 5 methods with dispersion agree on the sign, and span 0.03 eV, about a value near zero."}], "states": [{"state": "the path's start", "is": "a minimum", "energy_eV": -0.38, "lengths_Å": {"H104–H108": 3.02, "Si106–N97": 3.04, "H99–N103": 2.59, "N103–H104": 1.01, "Si106–H108": 1.49, "N97–H99": 1.01}, "bonded_neighbours_Å": {"N97": "H98 1.01, H99 1.01, Si63 1.73", "H99": "N97 1.01", "N103": "H105 1.01, H104 1.01, Si71 1.73", "H104": "N103 1.01", "Si106": "H109 1.48, H107 1.48, H108 1.49, C110 1.88", "H108": "Si106 1.49"}, "bader_charges_e": {"N97": -1.55, "H99": 0.38, "N103": -1.53, "H104": 0.37, "Si106": 2.82, "H108": -0.7, "sum over the atoms from the gas": -0.01}, "gap_eV": {"r²SCAN+rVV10": 3.81, "HSE06-D3(BJ)": 4.44}, "dipole_e_Å": 0.44}, {"state": "saddle 1", "is": "a saddle", "energy_eV": 1.02, "lengths_Å": {"H104–H108": 2.48, "Si106–N97": 1.89, "H99–N103": 1.23, "N103–H104": 1.02, "Si106–H108": 1.59, "N97–H99": 1.43}, "angles_deg": {"N103–H104–H108": 105, "Si106–H108–H104": 106, "H108–Si106–N97": 85, "H99–N97–Si106": 100, "H104–N103–H99": 104, "N97–H99–N103": 165}, "imaginary_wavenumber_per_cm": 878, "bonded_neighbours_Å": {"N97": "H98 1.02, Si63 1.76, Si106 1.89", "H99": "N103 1.23", "N103": "H105 1.01, H104 1.02, H99 1.23, Si71 1.81", "H104": "N103 1.02", "Si106": "H107 1.51, H109 1.58, H108 1.59, N97 1.89, C110 1.91", "H108": "Si106 1.59"}, "bader_charges_e": {"N97": -1.84, "H99": 0.5, "N103": -1.45, "H104": 0.43, "Si106": 2.91, "H108": -0.73}, "gap_eV": {"r²SCAN+rVV10": 3.34, "HSE06-D3(BJ)": 3.97}, "dipole_e_Å": -0.08}, {"state": "intermediate 1", "is": "a minimum", "energy_eV": 0.94, "lengths_Å": {"H104–H108": 2.48, "Si106–N97": 1.84, "H99–N103": 1.06, "N103–H104": 1.02, "Si106–H108": 1.61, "N97–H99": 1.88}}, {"state": "saddle 2", "is": "a saddle", "energy_eV": 0.95, "lengths_Å": {"H104–H108": 1.97, "Si106–N97": 1.83, "H99–N103": 1.04, "N103–H104": 1.03, "Si106–H108": 1.63, "N97–H99": 2.05}, "angles_deg": {"N103–H104–H108": 126, "Si106–H108–H104": 115, "H108–Si106–N97": 88, "H99–N97–Si106": 94, "H104–N103–H99": 102, "N97–H99–N103": 140}, "imaginary_wavenumber_per_cm": 163, "bonded_neighbours_Å": {"N97": "H98 1.02, Si63 1.72, Si106 1.83", "H99": "N103 1.04", "N103": "H105 1.02, H104 1.03, H99 1.04, Si71 1.85", "H104": "N103 1.03", "Si106": "H107 1.51, H109 1.59, H108 1.63, N97 1.83, C110 1.91", "H108": "Si106 1.63"}, "bader_charges_e": {"N97": -1.93, "H99": 0.47, "N103": -1.38, "H104": 0.46, "Si106": 2.92, "H108": -0.73}, "gap_eV": {"r²SCAN+rVV10": 3.15, "HSE06-D3(BJ)": 3.74}, "dipole_e_Å": -0.1}, {"state": "the path's end", "is": "a minimum", "energy_eV": -0.81, "lengths_Å": {"H104–H108": 0.75, "Si106–N97": 1.72, "H99–N103": 1.01, "N103–H104": 3.83, "Si106–H108": 5.02, "N97–H99": 4.27}, "bonded_neighbours_Å": {"N97": "H98 1.01, Si106 1.72, Si63 1.73", "H99": "N103 1.01", "N103": "H105 1.01, H99 1.01, Si71 1.72", "H104": "H108 0.75", "Si106": "H107 1.49, H109 1.49, N97 1.72, C110 1.87", "H108": "H104 0.75"}, "bader_charges_e": {"N97": -1.99, "H99": 0.38, "N103": -1.54, "H104": 0.02, "Si106": 2.95, "H108": -0.03}, "gap_eV": {"r²SCAN+rVV10": 3.95, "HSE06-D3(BJ)": 4.66}, "dipole_e_Å": 0.3}, {"state": "the surface after the step", "is": "a minimum", "lengths_Å": {"Si106–N97": 1.72, "H99–N103": 1.01, "N97–H99": 4.27}, "bonded_neighbours_Å": {"N97": "H98 1.01, Si106 1.72, Si63 1.73", "H99": "N103 1.01", "N103": "H105 1.01, H99 1.01, Si71 1.72", "Si106": "H107 1.49, H109 1.49, N97 1.72, C110 1.87"}, "bader_charges_e": {"N97": -1.99, "H99": 0.38, "N103": -1.54, "Si106": 2.95}, "gap_eV": {"r²SCAN+rVV10": 3.89, "HSE06-D3(BJ)": 4.58}, "band_edges_from_the_vacuum_eV": {"r²SCAN+rVV10": {"highest_filled": -4.78, "lowest_empty": -0.89}, "HSE06-D3(BJ)": {"highest_filled": -5.4, "lowest_empty": -0.81}}, "dipole_e_Å": 0.31}, {"state": "the leaving gas", "is": "a molecule of H₂", "lengths_Å": {"H104–H108": 0.74}, "bonded_neighbours_Å": {"H104": "H108 0.74", "H108": "H104 0.74"}, "bader_charges_e": {"H104": 0.0, "H108": 0.0}, "homo_lumo_gap_eV": {"r²SCAN+rVV10": 10.91, "HSE06-D3(BJ)": 11.49}}], "vibrations_at_its_top": {"method": "r²SCAN+rVV10, harmonic, with imaginary wavenumbers written as negative", "moving_atoms": "CH10N2Si", "zero_point_energy_less_the_reactants_eV": -0.02, "wavenumbers_per_cm": [3555, 3450, 3436, 3086, 3065, 2978, 2078, 1698, 1659, 1641, 1598, 1508, 1452, 1437, 1216, 1148, 1112, 1089, 1052, 950, 928, 895, 869, 802, 790, 691, 686, 635, 570, 562, 539, 453, 406, 253, 224, 200, 172, 140, 117, 89, 67, -830]}, "positions_Å": {"saddle 1": "Si63 1.44 4.22 12.36; Si71 1.30 1.40 13.14; N97 1.31 4.62 14.07; H98 0.59 5.33 14.22; H99 1.02 3.31 14.56; N103 0.99 2.10 14.78; H104 1.81 1.94 15.37; H105 0.16 1.78 15.26; Si106 2.71 5.10 15.25; H107 2.46 4.58 16.64; H108 3.40 3.75 14.78; H109 1.89 6.43 15.47; C110 4.36 6.02 15.00; H111 4.53 6.09 13.92; H112 4.35 7.04 15.41; H113 5.18 5.44 15.43", "the surface after the step": "Si63 1.44 4.26 12.40; Si71 1.27 1.40 13.24; N97 1.42 4.96 13.98; H98 0.86 5.81 14.01; H99 0.00 1.11 15.15; N103 0.72 1.74 14.84; H105 1.46 1.75 15.53; Si106 2.59 4.87 15.24; H107 2.99 3.46 15.47; H109 1.95 5.40 16.48; C110 4.15 5.85 14.93; H111 4.65 5.50 14.03; H112 3.93 6.91 14.79; H113 4.84 5.75 15.78"}}], "rates": {"about": "Rates are by transition-state theory, from each named method's energies on r²SCAN+rVV10's structures, with a value for each temperature. The spread is the range of the methods' logarithms. rev-vdW-DF2 and optB88-vdW are close kin, so their agreement shows little. Gases are ideal, with their translation, rigid rotation, symmetry number and spin. Calculated vibrations are r²SCAN+rVV10's harmonic ones, of the whole molecule and of the surface's light atoms that it engages. A small imaginary one counts as real, and any under 50 cm⁻¹ is raised to that. Every site is taken to cover 0.2 nm², to match the calculated one, to ignore its neighbours and to trap each molecule that strikes it while it's empty. Desorption follows from that by detailed balance. “At once” marks a constant over kT/h, about 10¹³ s⁻¹, where this theory fails and no spread is given. A reaction's rate is how fast an unreacted site is converted for good, if that were its only reaction. A product can fall back until its by-product leaves, or until a further step uses it up, which is assumed to take a second. Only the time that a site spends unreacted is counted, so a rate can exceed that step's. The rate includes the wait for a molecule, so it can't exceed the collisions, and methods that all reach that limit may still differ on the barrier. Tunnelling, other conformers and a weakly bound molecule's free gliding are left out, so the spread isn't the whole error. These are single steps on an ideal face, and not rates of growth.", "celsius": [150, 250, 350, 450], "gas_pressure_Pa": 10, "log10_collisions_with_a_site_per_second": [4.6, 4.5, 4.5, 4.5], "the_whole_molecule": {"vibrations": "calculated", "entropy_of_adsorption_J_per_mol_K_at_250_C_and_1_bar": -143, "desorption": {"log10_prefactor_per_second_at_250_C": 15.8, "arrhenius_activation_energy_eV_at_250_C": {"r²SCAN+rVV10": 0.29, "optB88-vdW": 0.37, "HSE06-D3(BJ)": 0.41, "ωB97M-V": 0.36}, "log10_rate_constant_per_second": {"r²SCAN+rVV10": [12.3, 13.0, "at once", "at once"], "rev-vdW-DF2": [12.8, "at once", "at once", "at once"], "optB88-vdW": [11.3, 12.2, 12.8, 13.1], "HSE06-D3(BJ)": [10.9, 11.9, 12.5, 12.9], "ωB97M-V": [11.5, 12.3, 12.9, "at once"], "spread": [1.9, null, null, null]}}, "log10_share_of_sites_taken_if_it_did_not_react": {"r²SCAN+rVV10": [-7.7, -8.4, -8.9, -9.2], "rev-vdW-DF2": [-8.2, -8.8, -9.2, -9.5], "optB88-vdW": [-6.8, -7.7, -8.3, -8.7], "HSE06-D3(BJ)": [-6.3, -7.3, -8.0, -8.4], "ωB97M-V": [-6.9, -7.8, -8.4, -8.8], "spread": [1.9, 1.5, 1.2, 1.1]}}, "reactions": [{"equation": "N–H* + SiH₃Me → N–SiH₂Me* + H₂", "vibrations": "calculated", "over_its_transition_state_from_the_bound_molecule": {"log10_prefactor_per_second_at_250_C": 10.6, "arrhenius_activation_energy_eV_at_250_C": {"r²SCAN+rVV10": 1.29, "rev-vdW-DF2": 1.27, "optB88-vdW": 1.37, "HSE06-D3(BJ)": 1.29, "ωB97M-V": 1.53}, "log10_rate_constant_per_second": {"r²SCAN+rVV10": [-4.8, -1.9, 0.1, 1.6], "rev-vdW-DF2": [-4.6, -1.7, 0.3, 1.7], "optB88-vdW": [-5.7, -2.6, -0.5, 1.1], "HSE06-D3(BJ)": [-4.8, -1.8, 0.2, 1.6], "ωB97M-V": [-7.6, -4.1, -1.8, -0.1], "spread": [3.0, 2.4, 2.1, 1.8]}}, "log10_reverse_rate_constant_per_second": {"r²SCAN+rVV10": [-12.5, -8.4, -5.6, -3.6], "rev-vdW-DF2": [-12.5, -8.4, -5.6, -3.6], "optB88-vdW": [-13.9, -9.5, -6.6, -4.5], "HSE06-D3(BJ)": [-12.2, -8.1, -5.4, -3.4], "ωB97M-V": [-15.3, -10.6, -7.5, -5.2], "spread": [3.1, 2.5, 2.1, 1.8]}, "desorption_of_its_by_product": {"log10_prefactor_per_second_at_250_C": 12.6, "arrhenius_activation_energy_eV_at_250_C": {"optB88-vdW": 0.02, "HSE06-D3(BJ)": 0.02, "ωB97M-V": 0.01}, "log10_rate_constant_per_second": {"r²SCAN+rVV10": [12.7, 12.7, 12.7, 12.6], "rev-vdW-DF2": [12.7, 12.7, 12.7, 12.6], "optB88-vdW": [12.3, 12.4, 12.4, 12.4], "HSE06-D3(BJ)": [12.4, 12.5, 12.5, 12.5], "ωB97M-V": [12.5, 12.5, 12.5, 12.5], "spread": [0.4, 0.3, 0.3, 0.2]}}, "log10_chance_that_a_colliding_molecule_reacts_before_it_leaves": {"r²SCAN+rVV10": [-17.1, -14.8, -13.3, -12.1], "rev-vdW-DF2": [-17.3, -15.0, -13.4, -12.3], "optB88-vdW": [-17.0, -14.8, -13.2, -12.1], "HSE06-D3(BJ)": [-15.7, -13.7, -12.3, -11.3], "ωB97M-V": [-19.1, -16.5, -14.6, -13.3], "spread": [3.4, 2.8, 2.3, 2.0]}, "log10_rate_per_site_per_second": {"r²SCAN+rVV10": [-12.5, -10.3, -8.8, -7.6], "rev-vdW-DF2": [-12.8, -10.5, -8.9, -7.8], "optB88-vdW": [-12.4, -10.2, -8.7, -7.6], "HSE06-D3(BJ)": [-11.1, -9.2, -7.8, -6.8], "ωB97M-V": [-14.6, -11.9, -10.2, -8.8], "spread": [3.5, 2.7, 2.4, 2.0]}}]}, "run_times": ["placing of the adsorbate's starts, by geometry alone: 3 s on 4 vCPUs (AMD EPYC).", "relaxations with a learned potential, and not DFT, 2 runs (113 atoms): 2 to 28 s each on one shared H100.", "anneals by molecular dynamics, and relaxations with a learned potential, and not DFT, 2 runs (111 to 113 atoms): 54 to 60 s each on one shared H100.", "search for poses with the learned potential PET-MAD-S 1.6.0 and D3 (113 atoms): 1,123 s on 16 vCPUs (Intel Xeon).", "r²SCAN+rVV10 relaxation, with the learned potential PET-MAD choosing the steps, 10 runs (105 to 113 atoms): 28 to 168 s each on 16 vCPUs (AMD EPYC, Intel Xeon).", "r²SCAN+rVV10 single point, with a search for lower electronic states, 10 runs (105 to 113 atoms): 36 to 136 s each on 16 vCPUs (AMD EPYC, Intel Xeon).", "r²SCAN+rVV10 relaxation of a molecule in the DFT code, with the learned potential PET-MAD choosing the steps, 2 runs (2 to 8 atoms): 23 to 48 s each on 8 vCPUs (Intel Xeon).", "r²SCAN+rVV10 single point of a molecule in the DFT code, with a search for lower electronic states, 2 runs (2 to 8 atoms): 39 to 48 s each on 8 vCPUs (Intel Xeon).", "search for the step's paths with the learned potential PET-MAD and D3(BJ) (113 atoms): 5,421 s on 16 vCPUs (AMD EPYC).", "first guesses at the step's saddles with the learned potential PET-MAD and D3(BJ) (113 atoms): 416 s on 16 vCPUs (Intel Xeon).", "searches for saddles and their ends with a learned potential, and not DFT, 3 runs (113 atoms): 47 to 299 s each on one shared H100.", "turning groups about their bonds, with no energies: 2 s on 4 vCPUs (AMD EPYC).", "checks of the proposed structures with the learned potential PET-MAD and D3(BJ) (113 atoms): 269 s on 8 vCPUs (AMD EPYC).", "r²SCAN+rVV10 search for saddles and their ends in the DFT code, with the learned potential PET-MAD choosing the steps (113 atoms): 800 s on 32 vCPUs (Intel Xeon).", "rev-vdW-DF2 single point of a molecule in the DFT code, with a search for lower electronic states, 2 runs (2 to 8 atoms): 28 to 67 s each on 8 vCPUs (Intel Xeon).", "optB88-vdW single point of a molecule in the DFT code, with a search for lower electronic states, 2 runs (2 to 8 atoms): 27 to 63 s each on 8 vCPUs (Intel Xeon).", "HSE06-D3(BJ) single point of a molecule in the DFT code, with a search for lower electronic states, 2 runs (2 to 8 atoms): 23 to 83 s each on 8 vCPUs (Intel Xeon).", "ωB97M-V single point of a molecule in the DFT code, with a search for lower electronic states, 2 runs (2 to 8 atoms): 57 to 72 s each on 8 vCPUs (AMD EPYC, Intel Xeon).", "rev-vdW-DF2 single point, with a search for lower electronic states, 2 runs (105 to 113 atoms): 24 to 68 s each on 16 vCPUs (AMD EPYC, Intel Xeon).", "optB88-vdW single point, with a search for lower electronic states, 2 runs (105 to 113 atoms): 23 to 99 s each on 16 vCPUs (AMD EPYC, Intel Xeon).", "HSE06-D3(BJ) single point, with a search for lower electronic states (105 atoms): 13 s on one H200.", "ωB97M-V single point, with a search for lower electronic states (105 atoms): 25 s on one H200.", "rev-vdW-DF2 single points on 5 structures in the DFT code, with a search for lower electronic states (113 atoms): 297 s on 16 vCPUs (Intel Xeon).", "optB88-vdW single points on 5 structures in the DFT code, with a search for lower electronic states (113 atoms): 267 s on 16 vCPUs (Intel Xeon).", "HSE06-D3(BJ) single points on 5 structures in the DFT code, with a search for lower electronic states (113 atoms): 752 s on 16 vCPUs (Intel Xeon).", "ωB97M-V single points on 5 structures in the DFT code, with a search for lower electronic states (113 atoms): 3,600 s on 16 vCPUs (Intel Xeon).", "r²SCAN+rVV10 force constants by finite differences in the DFT code, 5 runs (105 to 113 atoms): 193 to 1,708 s each on 16 vCPUs (AMD EPYC, Intel Xeon).", "r²SCAN+rVV10 force constants by finite differences in the DFT code, 2 runs (2 to 8 atoms): 81 to 513 s each on 8 vCPUs (Intel Xeon).", "HSE06-D3(BJ) single point, with a search for lower electronic states (113 atoms): 163 s on 16 vCPUs (AMD EPYC).", "ωB97M-V single point, with a search for lower electronic states (113 atoms): 682 s on 16 vCPUs (Intel Xeon)."]}